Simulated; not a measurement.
{"material": "TiN(001) on Zr-ended Zr₂SnC(0001) (211 MAX structure)", "family": "metal films on conducting carbides and nitrides", "design": {"metal": "TiN(001)", "substrate": "Zr2SnC(0001):Zr"}, "interface": "TiN(001) on Zr-ended Zr₂SnC(0001) (211 MAX structure)", "metal_structure": "rock salt", "model": "A clean film on a clean face, at 0 K. It is strained to a common cell with at least six of its atoms to a layer, and never to a smaller one or a multiple of that, even where the two lattices match, so it usually meets the face at many different sites. The work of adhesion is the work to part them, or twice the metal's surface energy if that is less. The contact angle follows from it by the Young–Dupré equation.", "method": "r²SCAN+rVV10 with PAW at 450 eV, in the DFT code. The learned potential PET-MAD searched for the face's reconstruction and the film's placing, and DFT relaxed the lowest that it found, with the ceramic's lower half held and the film's outer layers rigid. There is no dipole correction. Each material's crystal and surface energy, and an insulator's band edges, were calculated once beforehand, and aren't among this design's timed runs.", "check_against_measurements": {"summary": "The work of adhesion was compared with published wetting, mostly read at second hand (Samsonov 1980, Xiao 1996, Nicholas 1998, Frage 2002, and others). Nearly all is of liquid drops, whose works were divided by 0.78, the median ratio of the liquids' measured tensions to the calculated surface energies. Only six pairs on these crystals were scored, too few for a verdict. Changes between Ag, Cu, Co and Ni on TiN were 0.89 J/m² off, against 1.68 for predicting none. The one change of substrate was 2.7 J/m² off, against a single doubtful angle for Co on ZrN, so the least change is supported only for a change of metal. On TiN and TiC, Ag, Cu, Co and Sn came out 0.5 to 1.2 J/m² too high. Pairs that reacted in the laboratory or were disputed were left out, though some are allowed here, such as Co on TiC. The angle was not scored, and the height is unchecked. Those six are all on the rock salt structure. Two that were found later, Cu on Mo₂C and Ag on Ti₂SnC, were missed by 0.1 and 0.2 J/m². The second was calculated to wet fully, so its value is just twice silver's surface energy. The other structures are unchecked, as are films of Sb, Bi and compounds.", "properties": {"work of adhesion": {"bar": "missed, with an error in a change of 1.30 J/m² where at most 0.45 was allowed, on 4 independent changes where 8 were needed", "least_change_taken_as_resolved": "1.5 J/m²"}}}, "warnings": ["This face's ending names its highest atoms, or an ionic crystal's highest cation, which needn't make up its whole outer plane.", "The film is perfectly ordered, and none of its elements is let gather at a face. Its contact angle is only formal."], "work_of_adhesion_J_per_m2": 3.11, "work_to_part_J_per_m2": 3.11, "work_to_part_before_sides_relax_J_per_m2": 3.27, "work_to_part_by_PET_MAD_J_per_m2": 2.46, "given_back_as_sides_relax_J_per_m2": {"film": 0.06, "ceramic": 0.09}, "contact_angle_degrees": 42, "metal_surface_energy_J_per_m2": 1.78, "ceramic_surface_energy_mean_of_both_faces_J_per_m2": 2.14, "first_layer_above_highest_ceramic_atom_angstrom": 2.38, "first_layer_to_nearest_ceramic_atom": {"N–Sn": {"least_angstrom": 7.3, "mean_angstrom": 7.33, "film_atoms": 8, "film_atoms_near_the_least": 8, "near_means_within_angstrom": 0.35}, "N–Zr": {"least_angstrom": 2.33, "mean_angstrom": 2.49, "film_atoms": 8, "film_atoms_near_the_least": 7, "near_means_within_angstrom": 0.35}, "N–C": {"least_angstrom": 3.6, "mean_angstrom": 3.88, "film_atoms": 8, "film_atoms_near_the_least": 5, "near_means_within_angstrom": 0.35}, "Ti–Sn": {"least_angstrom": 7.58, "mean_angstrom": 7.6, "film_atoms": 8, "film_atoms_near_the_least": 8, "near_means_within_angstrom": 0.35}, "Ti–Zr": {"least_angstrom": 2.91, "mean_angstrom": 2.94, "film_atoms": 8, "film_atoms_near_the_least": 8, "near_means_within_angstrom": 0.35}, "Ti–C": {"least_angstrom": 3.85, "mean_angstrom": 3.94, "film_atoms": 8, "film_atoms_near_the_least": 8, "near_means_within_angstrom": 0.35}}, "in_the_top_angstrom_of_a_cell_of_the_bare_face": "1 Zr", "area_angstrom2": 68.7, "film_principal_strains": [-0.0143, -0.0244], "angle_as_laid_between_film_shortest_in_plane_bond_and_face_shortest_repeat_degrees": 15.3, "k_mesh": [5, 2, 1], "crystals": ["Zr₂SnC is indexed in P63/mmc, with a = 3.366 Å, c = 14.620 Å, as DFT relaxed it. It started from the Materials Project's entry mp-4613, which PET-MAD relaxed first."], "structure_relaxed_by_PET_MAD": {"cell_angstrom": [[-5.048, 2.915, 0.0], [-3.366, -11.658, 0.0], [0.0, 0.0, 32.223]], "elements": ["Sn", "Sn", "Sn", "Sn", "Sn", "Sn", "Sn", "Zr", "Zr", "Zr", "Zr", "Zr", "Zr", "Zr", "C", "C", "C", "C", "C", "C", "C", "Zr", "Zr", "Zr", "Zr", "Zr", "Zr", "Zr", "Sn", "Sn", "Sn", "Sn", "Sn", "Sn", "Sn", "Zr", "Zr", "Zr", "Zr", "Zr", "Zr", "Zr", "C", "C", "C", "C", "C", "C", "C", "Zr", "Zr", "Zr", "Zr", "Zr", "Zr", "Zr", "Ti", "Ti", "Ti", "Ti", "Ti", "Ti", "Ti", "Ti", "N", "N", "N", "N", "N", "N", "N", "N", "Ti", "Ti", "Ti", "Ti", "Ti", "Ti", "Ti", "Ti", "N", "N", "N", "N", "N", "N", "N", "N", "Ti", "Ti", "Ti", "Ti", "Ti", "Ti", "Ti", "Ti", "N", "N", "N", "N", "N", "N", "N", "N", "Ti", "Ti", "Ti", "Ti", "Ti", "Ti", "Ti", "Ti", "N", "N", "N", "N", "N", "N", "N", "N"], "positions_angstrom": [[-3.366, -9.714, 5.5], [-6.731, -3.885, 5.5], [-5.049, -6.799, 5.5], [-5.049, -0.97, 5.5], [-3.366, -3.885, 5.5], [-6.731, -9.714, 5.5], [-1.683, -0.97, 5.5], [-6.731, -7.773, 8.073], [-5.048, -4.858, 8.073], [-3.365, -7.773, 8.073], [-3.365, -1.944, 8.073], [-1.683, -4.858, 8.073], [-1.683, 0.971, 8.073], [-5.048, 0.971, 8.073], [-5.048, -8.744, 9.316], [-3.366, -5.829, 9.316], [-6.731, -5.829, 9.316], [-1.683, -2.914, 9.316], [-5.048, -2.914, 9.316], [-0.0, 0.0, 9.316], [-3.366, 0.0, 9.316], [-3.366, -9.715, 10.563], [-6.731, -3.886, 10.563], [-5.048, -6.801, 10.563], [-5.048, -0.972, 10.563], [-3.366, -3.886, 10.563], [-3.366, 1.943, 10.563], [-1.683, -0.972, 10.563], [-6.723, -7.766, 12.994], [-5.044, -4.866, 12.992], [-3.368, -7.783, 12.995], [-3.346, -1.957, 12.982], [-1.68, -4.876, 12.983], [-1.672, 0.968, 12.99], [-5.033, 0.974, 12.982], [-3.366, -9.716, 15.444], [-6.743, -3.89, 15.435], [-5.042, -6.788, 15.446], [-5.047, -0.967, 15.397], [-3.357, -3.886, 15.419], [-3.362, 1.964, 15.429], [-1.674, -0.97, 15.416], [-5.061, -8.755, 16.661], [-3.361, -5.842, 16.682], [-6.721, -5.808, 16.667], [-1.676, -2.916, 16.643], [-5.053, -2.891, 16.608], [0.017, 0.007, 16.675], [-3.383, 0.002, 16.603], [-6.703, -7.684, 17.962], [-5.011, -4.762, 17.94], [-3.428, -7.843, 17.965], [-3.377, -1.924, 17.938], [-1.693, -4.848, 17.919], [-1.74, 0.904, 17.938], [-5.057, 0.982, 17.913], [-6.435, 1.572, 20.422], [-7.919, -0.994, 20.427], [-9.396, -3.546, 20.45], [-10.824, -6.094, 20.447], [-8.928, 3.009, 20.424], [-10.407, 0.445, 20.428], [-6.838, -5.016, 20.45], [-8.33, -7.526, 20.446], [-5.899, -0.448, 20.086], [-7.367, -2.984, 20.193], [-8.826, -5.509, 20.296], [-6.94, 3.578, 20.266], [-8.422, 1.008, 20.257], [-9.907, -1.56, 20.27], [-11.392, -4.125, 20.294], [-4.434, 2.094, 20.176], [-4.441, 2.088, 22.448], [-5.903, -0.445, 22.443], [-7.366, -2.979, 22.449], [-8.839, -5.532, 22.463], [-6.954, 3.562, 22.449], [-8.426, 1.011, 22.442], [-9.9, -1.541, 22.451], [-11.382, -4.106, 22.464], [-6.432, 1.555, 22.48], [-7.9, -0.989, 22.482], [-9.372, -3.541, 22.486], [-10.845, -6.099, 22.484], [-8.951, 3.009, 22.479], [-10.42, 0.466, 22.481], [-6.845, -4.999, 22.484], [-8.325, -7.554, 22.486], [-6.427, 1.558, 24.61], [-7.9, -0.992, 24.61], [-9.372, -3.542, 24.61], [-10.844, -6.093, 24.61], [-8.951, 3.015, 24.61], [-10.424, 0.465, 24.61], [-6.848, -5.0, 24.61], [-8.32, -7.55, 24.61], [-5.901, -0.446, 24.61], [-7.374, -2.996, 24.61], [-8.846, -5.546, 24.61], [-6.953, 3.562, 24.61], [-8.426, 1.012, 24.61], [-9.898, -1.539, 24.61], [-11.37, -4.089, 24.61], [-4.429, 2.105, 24.61], [-4.429, 2.104, 26.723], [-5.901, -0.446, 26.723], [-7.374, -2.996, 26.723], [-8.846, -5.546, 26.723], [-6.953, 3.562, 26.723], [-8.426, 1.012, 26.723], [-9.898, -1.539, 26.723], [-11.37, -4.089, 26.723], [-6.427, 1.558, 26.723], [-7.9, -0.992, 26.723], [-9.372, -3.542, 26.723], [-10.844, -6.093, 26.723], [-8.951, 3.015, 26.723], [-10.424, 0.465, 26.723], [-6.848, -5.0, 26.723], [-8.32, -7.55, 26.723]]}, "structure_relaxed_by_DFT": {"cell_angstrom": [[-5.048, 2.915, 0.0], [-3.366, -11.658, 0.0], [0.0, 0.0, 32.223]], "elements": ["Sn", "Sn", "Sn", "Sn", "Sn", "Sn", "Sn", "Zr", "Zr", "Zr", "Zr", "Zr", "Zr", "Zr", "C", "C", "C", "C", "C", "C", "C", "Zr", "Zr", "Zr", "Zr", "Zr", "Zr", "Zr", "Sn", "Sn", "Sn", "Sn", "Sn", "Sn", "Sn", "Zr", "Zr", "Zr", "Zr", "Zr", "Zr", "Zr", "C", "C", "C", "C", "C", "C", "C", "Zr", "Zr", "Zr", "Zr", "Zr", "Zr", "Zr", "Ti", "Ti", "Ti", "Ti", "Ti", "Ti", "Ti", "Ti", "N", "N", "N", "N", "N", "N", "N", "N", "Ti", "Ti", "Ti", "Ti", "Ti", "Ti", "Ti", "Ti", "N", "N", "N", "N", "N", "N", "N", "N", "Ti", "Ti", "Ti", "Ti", "Ti", "Ti", "Ti", "Ti", "N", "N", "N", "N", "N", "N", "N", "N", "Ti", "Ti", "Ti", "Ti", "Ti", "Ti", "Ti", "Ti", "N", "N", "N", "N", "N", "N", "N", "N"], "positions_angstrom": [[-3.366, -9.714, 5.5], [-6.731, -3.885, 5.5], [-5.049, -6.799, 5.5], [-5.049, -0.97, 5.5], [-3.366, -3.885, 5.5], [-6.731, -9.714, 5.5], [-1.683, -0.97, 5.5], [-6.731, -7.773, 8.073], [-5.048, -4.858, 8.073], [-3.365, -7.773, 8.073], [-3.365, -1.944, 8.073], [-1.683, -4.858, 8.073], [-1.683, 0.971, 8.073], [-5.048, 0.971, 8.073], [-5.048, -8.744, 9.316], [-3.366, -5.829, 9.316], [-6.731, -5.829, 9.316], [-1.683, -2.914, 9.316], [-5.048, -2.914, 9.316], [-0.0, 0.0, 9.316], [-3.366, 0.0, 9.316], [-3.366, -9.715, 10.563], [-6.731, -3.886, 10.563], [-5.048, -6.801, 10.563], [-5.048, -0.972, 10.563], [-3.366, -3.886, 10.563], [-3.366, 1.943, 10.563], [-1.683, -0.972, 10.563], [-6.732, -7.762, 12.973], [-5.053, -4.841, 12.979], [-3.368, -7.765, 12.975], [-3.375, -1.929, 12.981], [-1.695, -4.842, 12.972], [-1.691, 0.978, 12.981], [-5.059, 0.987, 12.972], [-3.37, -9.729, 15.396], [-6.746, -3.888, 15.405], [-5.039, -6.786, 15.397], [-5.055, -0.967, 15.401], [-3.355, -3.881, 15.401], [-3.371, 1.959, 15.405], [-1.679, -0.98, 15.402], [-5.058, -8.759, 16.608], [-3.367, -5.845, 16.645], [-6.721, -5.809, 16.61], [-1.674, -2.918, 16.646], [-5.051, -2.902, 16.608], [0.016, 0.012, 16.647], [-3.375, 0.002, 16.608], [-6.685, -7.653, 17.938], [-5.01, -4.778, 17.945], [-3.444, -7.869, 17.94], [-3.364, -1.935, 17.95], [-1.718, -4.875, 17.912], [-1.723, 0.91, 17.945], [-5.05, 1.009, 17.909], [-6.436, 1.57, 20.405], [-7.919, -0.994, 20.407], [-9.394, -3.551, 20.409], [-10.831, -6.095, 20.418], [-8.935, 3.01, 20.423], [-10.412, 0.452, 20.423], [-6.842, -5.01, 20.416], [-8.327, -7.528, 20.41], [-5.9, -0.447, 20.12], [-7.357, -2.967, 20.221], [-8.823, -5.507, 20.289], [-6.94, 3.582, 20.283], [-8.426, 1.008, 20.279], [-9.912, -1.566, 20.284], [-11.394, -4.132, 20.288], [-4.444, 2.075, 20.207], [-4.436, 2.092, 22.45], [-5.9, -0.446, 22.445], [-7.366, -2.983, 22.452], [-8.837, -5.532, 22.463], [-6.948, 3.565, 22.461], [-8.423, 1.01, 22.456], [-9.9, -1.545, 22.461], [-11.379, -4.104, 22.463], [-6.43, 1.558, 22.471], [-7.902, -0.99, 22.472], [-9.374, -3.542, 22.467], [-10.844, -6.096, 22.468], [-8.947, 3.012, 22.474], [-10.418, 0.464, 22.473], [-6.846, -4.999, 22.466], [-8.322, -7.549, 22.468], [-6.428, 1.558, 24.613], [-7.9, -0.993, 24.613], [-9.373, -3.543, 24.613], [-10.845, -6.093, 24.613], [-8.952, 3.015, 24.613], [-10.425, 0.465, 24.613], [-6.849, -5.0, 24.613], [-8.321, -7.55, 24.613], [-5.902, -0.446, 24.614], [-7.375, -2.996, 24.614], [-8.847, -5.547, 24.614], [-6.954, 3.562, 24.614], [-8.426, 1.011, 24.614], [-9.899, -1.539, 24.614], [-11.371, -4.089, 24.614], [-4.43, 2.104, 24.614], [-4.43, 2.104, 26.726], [-5.902, -0.446, 26.726], [-7.375, -2.996, 26.726], [-8.847, -5.547, 26.726], [-6.954, 3.561, 26.726], [-8.426, 1.011, 26.726], [-9.899, -1.539, 26.726], [-11.371, -4.089, 26.726], [-6.428, 1.558, 26.726], [-7.9, -0.993, 26.726], [-9.373, -3.543, 26.726], [-10.845, -6.093, 26.726], [-8.952, 3.015, 26.726], [-10.425, 0.465, 26.726], [-6.849, -5.0, 26.726], [-8.321, -7.55, 26.726]]}, "run_times": ["search of a film's placings with PET-MAD (120 atoms): 61 s on 16 vCPUs (AMD EPYC).", "r²SCAN+rVV10 relaxation of a slab, 5 runs (56 to 120 atoms): 27 to 262 s each on 16 vCPUs (AMD EPYC, Intel Xeon)."]}